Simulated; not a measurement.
{"material": "amorphous Si₆₉Al₃₁ oxynitride with 28% N", "family": "silicate glasses and oxynitrides", "design": {"base": "Si", "second": "Al", "second_percent": 31, "third": null, "third_percent": 0, "fourth": null, "fourth_percent": 0, "nitrogen": 28}, "nominal_atomic_percent": {"Al": 11.84, "N": 17.31, "O": 44.5, "Si": 26.35}, "method": "One cell of this glass, which learned potentials quenched from the melt and DFT then relaxed. One cell's values scatter about the glass's. Springs kept the hot anions from pairing. So fast a quench leaves more disorder than a real glass has, and the composition may really crystallise or unmix. VASP then calculated the cells in r²SCAN+rVV10 at one k-point, without spin. A cell counts as relaxed if no force is over 0.15 eV/Å. A learned potential proposes how the ions follow a strain or a field, and directions in which it slides are pinned. That can leave one cell's modulus a fifth too high. The moduli are Voigt's averages, an upper bound. Neighbours are counted within 1.32 times the cation's usual distance to its three nearest anions, and their means are over the cations. The mean bond length averages each kind of bond's median. The formation energy is from the elements' crystals and molecules, whose runs had their own cutoff and k-meshes, with no correction. The electrons' responses are plain r²SCAN's. The spectrum is of independent electrons on a finer mesh, with the empty bands raised by HSE06's shift. Tauc's line is fitted where α is 30,000 to 200,000 per cm, and no gap is given where it ends well below the cells' lowest transitions. The index is at 633 nm, from ε∞ in a finite field, with that spectrum's dispersion.", "check_against_measurements": {"summary": "Against measurements on dense films and bulk glasses of oxides and oxynitrides, this method's mean error, and its root-mean-square error in a change, were: density 1% low and 5% (45 cases); Young's modulus 18% low and 21% (29 cases); index 1% high and 3% (34 cases); dielectric constant κ 3% low and 37% (76 cases); Tauc gap 13% low and 23% (31 cases, and 1 with no value). Over amorphous materials of all sorts, they were 1% high and 2% for 50 bond lengths, and 1% high and 13% for 53 coordination numbers. No formation energy or thermal conductivity was compared.", "properties": {"density": {"bar": "met", "least_change_taken_as_resolved": "12%"}, "Young's modulus": {"bar": "missed, with an error in a change of 21% (23% among films), against a bar of 11% and 64% for predicting no change", "least_change_taken_as_resolved": "26%"}, "refractive index": {"bar": "missed, with an error in a change of 4.1% among films, against a bar of 3.5% and 19% for predicting no change", "least_change_taken_as_resolved": "7%"}, "dielectric constant κ": {"bar": "missed, with an error in a change of 37% (45% among films), against a bar of 15% and 90% for predicting no change", "least_change_taken_as_resolved": "57%"}, "Tauc gap": {"bar": "missed, with an error in a change of 23%, against a bar of 9% and 39% for predicting no change", "least_change_taken_as_resolved": "26%"}, "mean bond length": {"bar": "missed, with an error in a change of 2.7% among films, against a bar of 2% and 22% for predicting no change", "least_change_taken_as_resolved": "4%"}, "mean coordination number": {"bar": "missed, with an error in a change of 13% (15% among films), against a bar of 10% and 69% for predicting no change", "least_change_taken_as_resolved": "17%"}}}, "atoms_in_the_cell": {"Al": 12, "N": 18, "O": 45, "Si": 27}, "density_g_per_cm3": 2.698, "youngs_modulus_gpa": 132.133, "mean_coordination": 4.026, "mean_bond_length_angstrom": 1.717, "formation_energy_ev_per_atom": -2.433, "static_dielectric_constant": 5.878, "refractive_index": 1.674, "tauc_gap_ev": 5.775, "bulk_modulus_gpa": 86.453, "shear_modulus_gpa": 53.054, "electronic_dielectric_constant": 2.756, "hse06_gap_between_levels_at_gamma_ev": 5.04, "failures": [], "structure_from_the_learned_potential": {"cubic_cell_side_angstrom": 10.819, "positions_angstrom": {"Al": [[4.799, 8.147, 7.086], [5.756, 10.629, 9.055], [9.451, 8.965, 7.043], [6.73, 9.856, 1.45], [2.217, 8.09, 4.747], [5.75, 5.314, 6.0], [8.829, 10.791, 8.914], [10.267, 7.866, 9.286], [7.561, 2.256, 2.442], [3.096, 0.911, 10.663], [3.577, 8.991, 1.6], [2.431, 8.939, 8.011]], "N": [[1.128, 8.738, 9.348], [8.116, 0.559, 1.838], [10.522, 10.283, 0.67], [1.24, 0.767, 9.888], [7.856, 9.303, 6.195], [3.386, 7.507, 0.603], [9.157, 1.353, 10.111], [0.725, 2.205, 7.331], [10.222, 0.106, 7.667], [4.888, 3.785, 9.901], [6.838, 3.786, 5.968], [5.062, 4.647, 1.62], [6.878, 10.453, 10.497], [2.263, 10.652, 7.26], [8.164, 8.807, 1.97], [5.062, 9.917, 2.16], [9.672, 6.484, 2.618], [6.088, 7.08, 6.445]], "O": [[10.319, 4.607, 0.74], [0.164, 2.201, 1.326], [6.922, 6.525, 2.035], [5.082, 5.373, 4.396], [3.428, 5.957, 9.188], [4.068, 8.33, 8.788], [5.67, 6.773, 10.466], [4.543, 2.503, 5.577], [5.462, 9.847, 7.35], [4.7, 4.828, 7.285], [2.655, 4.729, 0.558], [6.881, 2.38, 0.458], [0.571, 4.963, 7.496], [10.481, 8.906, 5.658], [7.907, 7.264, 4.343], [0.36, 4.402, 3.206], [5.903, 8.895, 4.513], [7.25, 3.192, 8.681], [6.611, 0.944, 5.639], [3.102, 6.001, 2.8], [10.081, 7.206, 7.585], [2.273, 3.95, 5.834], [4.072, 10.537, 4.964], [2.651, 3.592, 8.439], [1.034, 6.707, 1.265], [2.501, 10.143, 0.711], [10.274, 9.978, 3.222], [6.331, 2.44, 3.584], [8.759, 4.947, 7.528], [9.03, 9.042, 8.836], [3.484, 2.251, 0.83], [2.255, 1.551, 4.951], [9.992, 5.608, 5.316], [7.278, 0.403, 8.083], [3.365, 8.588, 3.424], [4.244, 0.413, 9.524], [3.411, 3.527, 3.463], [9.722, 6.98, 10.626], [3.048, 8.14, 6.417], [8.903, 3.277, 2.565], [1.623, 9.914, 4.707], [10.357, 0.836, 5.13], [8.892, 2.404, 6.742], [7.257, 4.838, 0.0], [1.103, 6.897, 4.272]], "Si": [[7.908, 3.599, 7.226], [3.98, 3.753, 0.572], [8.183, 7.292, 2.739], [1.033, 0.698, 8.113], [6.125, 2.454, 5.182], [7.762, 0.984, 0.189], [10.06, 5.688, 6.926], [2.542, 6.188, 1.293], [3.132, 2.92, 4.923], [1.54, 3.691, 7.263], [6.834, 10.543, 6.641], [4.155, 7.148, 9.986], [10.729, 5.872, 3.881], [10.332, 6.199, 1.046], [1.117, 9.87, 10.602], [3.978, 4.518, 8.633], [6.992, 8.052, 5.404], [6.2, 5.74, 0.85], [10.163, 1.48, 6.616], [10.363, 3.594, 2.008], [10.619, 1.157, 0.131], [4.256, 4.901, 3.145], [10.767, 10.138, 4.711], [2.633, 0.126, 5.592], [9.316, 10.045, 1.94], [6.579, 3.572, 10.078], [4.688, 9.589, 3.776]]}}, "structure_relaxed_by_dft": {"cubic_cell_side_angstrom": 10.812, "positions_angstrom": {"Al": [[4.801, 8.138, 7.082], [5.747, 10.635, 9.043], [9.45, 8.97, 7.04], [6.728, 9.855, 1.452], [2.213, 8.085, 4.751], [5.749, 5.312, 6.002], [8.825, 10.8, 8.887], [10.244, 7.866, 9.284], [7.545, 2.267, 2.42], [3.089, 0.907, 10.652], [3.573, 8.985, 1.609], [2.428, 8.929, 8.009]], "N": [[1.119, 8.731, 9.337], [8.121, 0.559, 1.837], [10.523, 10.277, 0.676], [1.235, 0.763, 9.876], [7.86, 9.31, 6.179], [3.382, 7.506, 0.599], [9.154, 1.342, 10.1], [0.723, 2.211, 7.321], [10.22, 0.109, 7.641], [4.894, 3.772, 9.902], [6.84, 3.787, 5.954], [5.067, 4.636, 1.624], [6.853, 10.462, 10.492], [2.264, 10.644, 7.255], [8.16, 8.802, 1.975], [5.063, 9.908, 2.165], [9.663, 6.473, 2.621], [6.103, 7.069, 6.463]], "O": [[10.316, 4.6, 0.737], [0.165, 2.195, 1.33], [6.911, 6.519, 2.044], [5.08, 5.369, 4.401], [3.44, 5.948, 9.179], [4.067, 8.325, 8.781], [5.669, 6.77, 10.465], [4.534, 2.506, 5.569], [5.459, 9.839, 7.341], [4.71, 4.808, 7.285], [2.659, 4.723, 0.556], [6.896, 2.388, 0.473], [0.573, 4.97, 7.508], [10.491, 8.899, 5.666], [7.902, 7.259, 4.348], [0.366, 4.393, 3.209], [5.879, 8.88, 4.54], [7.254, 3.184, 8.675], [6.601, 0.951, 5.626], [3.108, 6.006, 2.795], [10.062, 7.208, 7.58], [2.27, 3.958, 5.835], [4.072, 10.543, 4.957], [2.65, 3.583, 8.444], [1.034, 6.699, 1.262], [2.507, 10.136, 0.706], [10.278, 9.942, 3.219], [6.312, 2.443, 3.565], [8.749, 4.949, 7.528], [9.022, 9.052, 8.831], [3.479, 2.24, 0.837], [2.246, 1.553, 4.942], [9.99, 5.59, 5.32], [7.27, 0.408, 8.071], [3.358, 8.581, 3.432], [4.227, 0.419, 9.498], [3.4, 3.532, 3.457], [9.704, 6.988, 10.633], [3.046, 8.13, 6.414], [8.897, 3.271, 2.565], [1.627, 9.91, 4.7], [10.341, 0.835, 5.111], [8.885, 2.405, 6.726], [7.259, 4.839, 10.81], [1.104, 6.891, 4.264]], "Si": [[7.901, 3.599, 7.216], [3.982, 3.741, 0.579], [8.175, 7.288, 2.743], [1.033, 0.699, 8.098], [6.118, 2.462, 5.169], [7.763, 0.977, 0.188], [10.053, 5.689, 6.931], [2.545, 6.187, 1.287], [3.121, 2.924, 4.918], [1.54, 3.694, 7.268], [6.827, 10.542, 6.626], [4.154, 7.145, 9.98], [10.722, 5.864, 3.882], [10.322, 6.194, 1.049], [1.116, 9.86, 10.593], [3.985, 4.503, 8.632], [6.992, 8.046, 5.412], [6.198, 5.736, 0.854], [10.159, 1.488, 6.598], [10.359, 3.587, 2.009], [10.611, 1.155, 0.131], [4.256, 4.902, 3.146], [10.767, 10.129, 4.706], [2.633, 0.131, 5.591], [9.316, 10.034, 1.941], [6.585, 3.567, 10.074], [4.686, 9.585, 3.776]]}}, "run_times": ["melt and quench on the learned potential PET-MAD-S 1.6 (with VASP's single points, to correct its pressure), 6 runs (97 to 102 atoms): 4,432 to 5,865 s each on 4 vCPUs (AMD EPYC, Intel Xeon).", "r²SCAN+rVV10 relaxation in VASP, 6 runs (97 to 102 atoms): 293 to 404 s each on 16 vCPUs (AMD EPYC, Intel Xeon).", "r²SCAN response to a field in VASP, 4 runs (97 to 102 atoms): 632 to 1,568 s each on 16 vCPUs (AMD EPYC, Intel Xeon).", "r²SCAN+rVV10 force constants in VASP, 4 runs (97 to 102 atoms): 353 to 590 s each on 16 vCPUs (AMD EPYC, Intel Xeon).", "r²SCAN+rVV10 elastic constants in VASP, 6 runs (97 to 102 atoms): 682 to 966 s each on 16 vCPUs (AMD EPYC).", "HSE06 levels in VASP, 4 runs (97 to 102 atoms): 112 to 145 s each on 16 vCPUs (AMD EPYC).", "r²SCAN optical spectrum in VASP, 4 runs (97 to 102 atoms): 526 to 947 s each on 16 vCPUs (AMD EPYC)."]}